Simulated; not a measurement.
{"formula": "Tl2ZrBr2Cl4", "space_group": "C2/m", "property": "effective masses", "method": {"name": "r²SCAN+rVV10 without spin–orbit coupling or phonons, as the bare bands' conductivity masses, averaged over each edge's carriers at 300 K", "program": "The DFT code and BoltzTraP2 26.3.1", "known_error": "In our tests against HSE06 with spin–orbit coupling, r²SCAN's mean masses were 8% off for the electrons of 12 semiconductors and 13% off for the holes of nine, which were mostly too light."}, "notes": ["A carrier's mass is the harmonic mean over directions.", "The distance to the next band is the least at one k-point, among the states within 0.1 eV of the edge.", "Spin–orbit coupling on its heavy atoms can change the masses markedly.", "Coordinates of k are in the reciprocal axes of the conventional cell.", "The remaining notes are on the crystal's structure and ground state.", "The gap of a halide in r²SCAN+rVV10 is typically 25 to 35% too narrow, by our tests."], "caution": "Some of these results are doubtful; see the notes after them.", "structure": {"cell": {"a": 12.656, "b": 7.02, "c": 7.097, "beta": 124.69}, "sites": [["Tl", "4i", 0.2464, 0, 0.7703], ["Zr", "2a", 0, 0, 0], ["Br", "4i", 0.2515, 0, 0.3029], ["Cl", "8j", 0.0235, 0.2466, 0.78]], "relaxed_in": "r²SCAN+rVV10", "starting_structure": "a calculated one from the Alexandria database"}, "values": {"electron_mass_mₑ": 2.1, "electron_masses_by_direction_mₑ": {"at 3° from the normal to the bc plane": 1.3, "along b": 2.8, "at 3° from c": 3.0}, "electron_density_of_states_mass_mₑ": 3.6, "effective_density_of_conduction_states_at_300_K_per_cm3": 1.7e+20, "conduction_bottom_at": "Γ", "distance_to_the_next_conduction_band_eV": 0.0, "hole_mass_mₑ": 1.7, "hole_masses_by_direction_mₑ": {"along b": 1.2, "at 6° from the normal to the bc plane": 1.6, "at 6° from c": 2.8}, "hole_density_of_states_mass_mₑ": 3.8, "effective_density_of_valence_states_at_300_K_per_cm3": 1.9e+20, "valence_top_at": "near k = (0.33, 0.47, −0.33)", "distance_to_the_next_valence_band_eV": 0.08}, "ground_state": {"method": "r²SCAN+rVV10", "program": "dft", "energy_above_hull_meV_per_atom": 2, "magnetic_order": "none"}, "notes_on_the_results": {"notes": ["Two bands meet at the conduction bottom, to within 5 meV.", "HSE06 puts the valence top at zone-boundary point k = (0.5, 0.5, −0.5), so the holes' masses may differ from these."]}, "run_times": {"this_property": ["r²SCAN+rVV10 single point with band energies, 5 runs (9 atoms, 48 k-points): from 7 s (bands at 58 k-points) to 18 s (bands at 266 k-points) on 16 vCPUs (Intel Xeon), summing to 60 s.", "r²SCAN+rVV10 single point with band energies (9 atoms, 48 k-points, bands at 1 k-point): 7 s on 4 vCPUs (Intel Xeon).", "BoltzTraP2, band interpolation and Boltzmann transport (9 atoms, 7 bands, 565 irreducible k-points): 7 s on 4 vCPUs (AMD EPYC).", "Together these used 17 vCPU-minutes."]}}